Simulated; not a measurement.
{"formula": "RaAg2O4", "space_group": "I4_1/a", "property": "spin–orbit splittings at the band edges", "method": {"name": "r²SCAN with spin–orbit coupling", "program": "dft", "known_error": "In our tests on 11 semiconductors with no atom heavier than tellurium, r²SCAN's split-off energies were typically 5% under the measured ones (in Carrier and Wei, arXiv:cond-mat/0403409), while its gaps are usually too narrow, and its spin splittings have had only one test against measurement (Sakano et al., arXiv:1205.3005)."}, "notes": ["The bands, and so the gap, were made self-consistent with spin–orbit coupling, with no atom moved.", "The crystal has an inversion, which with time reversal keeps every level twofold, so no band's spins are split.", "Coordinates of k are in the reciprocal axes of the conventional cell.", "The remaining notes are on the crystal's structure and ground state.", "Nearly all the compounds of Ra from which the hull is built are copies of like elements' compounds, so a missing competing phase is likelier than usual.", "In our tests on oxides and fluorides of Cu or Ag that is beyond divalent, the gap in r²SCAN was typically 45 to 65% narrower than HSE06's, which may itself be too wide."], "structure": {"origin_choice": 2, "cell": {"a": 6.552, "c": 10.309}, "sites": [["Ag", "8c", 0, 0, 0], ["Ra", "4b", 0, 0.25, 0.625], ["O", "16f", 0.1424, 0.0087, 0.8281]], "relaxed_in": "r²SCAN", "starting_structure": "a guess, made by putting other elements into another crystal's structure, with its cell estimated from like compounds, by learned potentials and a fit to DFT's volumes"}, "values": {"r²SCAN_gap_without_the_coupling_eV": 1.27, "r²SCAN_gap_with_the_coupling_eV": 1.19, "valence_top_at": "Γ", "conduction_bottom_at": "near k = (0.38, 0.21, 0.54)", "valence_spin_splitting_meV": 0, "valence_spin_splitting_coefficient_α_eV_Å": 0, "conduction_spin_splitting_meV": 0, "conduction_spin_splitting_coefficient_α_eV_Å": 0}, "ground_state": {"method": "r²SCAN", "program": "dft", "energy_above_hull_meV_per_atom": 0, "magnetic_order": "none"}, "notes_on_the_results": {"notes": ["Without the coupling, neither edge is a threefold level that lies clear of the other bands, so no split-off energy is given."]}, "run_times": {"this_property": ["r²SCAN+SOC single point with band energies (14 atoms, 4×4×4 k-mesh, with a search for the band edges over many further k-points): 2.2 min on 16 vCPUs (AMD EPYC)."]}}